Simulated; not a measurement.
{"formula": "BaSr3Ti4O12", "space_group": "I4mm", "property": "core-level shift in X-ray photoemission", "of": {"line": "Ti 2p", "reference": "titanium, in space group 194"}, "method": {"name": "r²SCAN without spin–orbit coupling, with a core electron taken out of one atom in a supercell of 80 atoms, and the valence electrons relaxed (ΔSCF). Our own script subtracts the reference crystal's result", "program": "VASP 6.6.1, with our DFT code and pydefect 0.10.1 for a charged supercell's images", "known_error": "In our tests on 16 lines of oxides with a gap, 11 shifts were 0.4 to 1.5 eV above the measured ones, by 1.1 on average, and the others, which were Ti's and those of the narrow-gap Bi₂O₂Se, were up to 0.8 below them."}, "notes": ["The hole leaves the supercell charged. The screening part includes a correction of +0.38 eV for its periodic images, with the electrons' permittivity of 5.3 to 5.6 that our DFT code gives in r²SCAN.", "Counted from the valence band's top, as the known error's measurements of such crystals are too, a shift tells as much of that top as of the atom's charge. Counted from the Fermi level, as most spectra are, the line would lie higher by up to that top's real distance from the conduction band. The top is r²SCAN's, whose error differs between kinds of state, so a small shift between two crystals with unlike tops may be the functional's.", "A positive shift is a higher binding energy than the reference's. The initial-state part is from the level's depth in the ground state, and the screening part is positive where the hole is screened less well than in the reference. Satellites, vibrations and surfaces are left out.", "The level's depth is from the crystal's own cell, and the screening part from two runs of the supercell with the same settings, with the hole and without. There the hole's atom is a species of its own, and the others may have softer PAW files.", "The reference was calculated at its measured structure.", "The remaining notes are on the crystal's structure and ground state.", "The gap in r²SCAN is typically 20 to 30% too narrow, by our tests."], "values": {"binding_energy_from_the_valence_band_top_eV": 455.46, "binding_energy_shift_eV": 1.66, "initial_state_part_eV": -0.11, "screening_part_eV": 1.78, "counted_from": "the valence band's top", "reference_counted_from": "the Fermi level"}, "structure": {"cell": {"a": 7.844, "c": 7.927}, "sites": [["Ba", "2a", 0, 0, 0.0004], ["Sr", "2a", 0, 0, 0.4955], ["Sr", "4b", 0, 0.5, 0.4962], ["Ti", "8c", 0.2497, 0.2497, 0.744], ["O", "8c", 0.2472, 0.2472, 0.5089], ["O", "8d", 0.2512, 0, 0.2589], ["O", "8d", 0.2527, 0, 0.7565]], "relaxed_in": "r²SCAN", "starting_structure": "an ordered model of a disordered alloy, made by putting other elements into a structure from the Materials Project or the Crystallography Open Database and relaxing it with the learned potential PET-OMat"}, "ground_state": {"method": "r²SCAN", "program": "our DFT code", "energy_above_hull_meV_per_atom": 5, "magnetic_order": "none"}, "run_times": {"this_property": ["Our DFT code, r²SCAN DFPT permittivity and Born charges with their ground state (20 atoms, 72 k-points, further k-points of its own for the field's response): 19 s on 16 vCPUs (AMD EPYC).", "pydefect, image-charge correction: 3 s on 4 vCPUs (AMD EPYC).", "Its runs, timed or not, include those on its reference."]}}